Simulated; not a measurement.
{"formula": "AuPuI6", "space_group": "P-1", "property": "band gap", "method": {"name": "HSE06, without phonons or spin–orbit coupling", "program": "dft", "known_error": "We have no test on such magnets, and in our tests on four magnetic dioxides of actinides HSE06 missed the measured gap by 0.3 eV on average."}, "notes": ["Whether the gap is direct is judged in the zone of the magnetic cell, which is twice as large as the crystal's primitive cell and folds its bands.", "HSE06 with spin–orbit coupling isn't set up here for magnets.", "Spin–orbit coupling, which is left out, splits a partly filled f shell, and may change this gap markedly.", "The remaining notes are on the crystal's structure and ground state.", "A partly filled 5f shell has several states in r²SCAN, and a calculation can end in one that is up to 0.1 eV per atom above the lowest, with another gap and another ranking of the magnetic orders.", "r²SCAN puts the filled 5f levels of plutonium too high and the empty ones too low, so the real gap may be much wider than r²SCAN's, as it was by 1.5 to 2 eV in our tests of three dioxides.", "The ground state's band edges weren't searched for again with spin–orbit coupling, so its gap with that may be too wide. The ground state's two gaps alone don't show whether spin–orbit coupling has inverted the bands.", "r²SCAN+rVV10 can choose the wrong magnetic order, or give one to a crystal that really has none."], "caution": "The crystal's structure or ground state is in some doubt; see the notes after the results.", "structure": {"cell": {"a": 5.13, "b": 8.922, "c": 7.27, "alpha": 86.83, "beta": 71.71, "gamma": 76.91}, "sites": [["Au", "1a", 0, 0, 0], ["Pu", "1c", 0, 0.5, 0], ["I", "2i", 0.0165, 0.818, 0.7195], ["I", "2i", 0.3555, 0.5104, 0.2785], ["I", "2i", 0.3113, 0.1707, 0.7581]], "relaxed_in": "r²SCAN+rVV10", "starting_structure": "a calculated one from the Alexandria database"}, "values": {"band_gap_eV": 1.13, "gap_type": "indirect, but nearly direct", "least_direct_gap_eV": 1.15, "band_gap_with_spin_orbit_eV": null}, "ground_state": {"method": "r²SCAN+rVV10", "program": "dft", "energy_above_hull_meV_per_atom": 35, "band_gap_eV": 0.58, "band_gap_with_spin_orbit_eV": 0.31, "magnetic_order": "antiferromagnetic"}, "notes_on_the_results": {"notes": ["The remaining notes are on the crystal's structure and ground state.", "The crystal's relaxation moved far from the starting structure.", "The ground state's moments on plutonium are the spins alone, without the orbital moments that spin–orbit coupling brings. The real moments on plutonium, and their order, may be quite different, or they may vanish."]}, "run_times": {"this_property": ["HSE06 single point with band energies, 2 runs (16 atoms, 12 k-points, bands at 6 k-points, spin-polarised): 30 to 53 min each on 32 vCPUs (Intel Xeon).", "PBEsol+U single point, 2 runs (16 atoms, 6 k-points, spin-polarised): 39 s to 7.5 min each on 4 vCPUs (Intel Xeon).", "PBEsol+U search for the lowest filling of the orbitals (16 atoms, 6 k-points, spin-polarised, light settings): 6.4 min on 4 vCPUs (Intel Xeon).", "Together these used 45 vCPU-hours."]}}